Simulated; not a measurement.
{"formula": "ThMgGe2", "space_group": "I4/mmm", "property": "Bader charges", "method": {"name": "r²SCAN, with Bader's analysis of the density", "program": "our DFT code", "known_error": "In our tests on over 100 crystals, our DFT code's and VASP's mean charges of an element differed by 0.01 e in the median, and by about 0.3 e at most, in perchlorates, where our DFT code's match a calculation with all the electrons."}, "notes": ["Sites are numbered by element in the order of the structure's list, and are given only where an element's atoms differ by 0.05 e or more.", "A Bader charge is not an oxidation state: in a salt it's usually smaller, and in an alloy it also counts how the atoms share the space.", "Our own script averages the atoms' charges, and gives any maximum of the density on a bond between two like atoms of a non-metal or metalloid to those atoms.", "Electrons between the atoms, as in an electride, count as an atom's unless the density has a maximum there.", "The values leave out spin–orbit coupling."], "structure": {"cell": {"a": 4.146, "c": 21.193}, "sites": [["Th", "4e", 0, 0, 0.1074], ["Mg", "4d", 0, 0.5, 0.25], ["Ge", "4c", 0, 0.5, 0], ["Ge", "4e", 0, 0, 0.3356]], "relaxed_in": "r²SCAN", "starting_structure": "a calculated one from the Alexandria database"}, "values": {"mean_charges_e": {"Th": 1.71, "Mg": 1.5, "Ge": -1.6}, "charges_of_unlike_sites_e": {"Ge1": -0.77, "Ge2": -2.44}, "mean_basin_volumes_Å3": {"Th": 23.9, "Mg": 6.7, "Ge": 30.2}}, "ground_state": {"method": "r²SCAN", "program": "our DFT code", "energy_above_hull_meV_per_atom": 39, "magnetic_order": "none"}, "run_times": {"this_property": ["Our DFT code, r²SCAN single point with Bader charges (8 atoms, 576 k-points): 38 s on 4 vCPUs (Intel Xeon)."]}}